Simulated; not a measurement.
{"formula": "YTi2Pd8", "space_group": "C2/m", "property": "orbital make-up of the electronic states", "method": {"name": "r²SCAN, with Löwdin's projections of the states", "program": "our DFT code", "known_error": "In our tests on 61 crystals, our DFT code and VASP agreed within 0.05 eV on a centre and 1 point on a share nine times in ten, but another choice of orbitals often changes a share by 10 to 60% of itself, and typically moves a centre by 0.1 eV, or by 0.3 for an early metal's d and 0.7 for a metal's p."}, "notes": ["Our DFT code projects the states on free atoms' orbitals, made orthogonal by Löwdin's method, and our own script averages over energy, so counts and shares are approximate.", "A shell's centre is the mean energy of the middle 80% of its filled states, over all its element's atoms, and its marks are the means around their 10% and 90% points. Its count includes its share of the bonds, so a formally empty shell has one too.", "Energies are from the Fermi level, and states are counted down to −12 eV, or −17 for Y 4d and Ti 3d. A shell may have gaps between its marks, so its centre is a mean and needn't be a level. Weight in a distant band can pull a mark far out, and the centre too.", "Densities of states are of both spins, and are converged to about 5%, except beside narrow peaks and in dips. Those at the Fermi level are averaged over about 0.1 eV, so beside a steep edge they take in its tail.", "The rest of the states lies in shells that aren't named, such as most elements' outer s, or in no orbital, as between the atoms. Most metals' empty p shells aren't projected on, so their neighbours' counts and shares take in part of that weight.", "The d shell of Y is wide enough to take in part of the neighbours' states, so its weight in the filled states and at the Fermi level can be too high."], "values": {"filled_shells": {"Y 4d": {"electrons_per_atom": 2.0, "centre_eV": -2.8, "lower_mark_eV": -4.9, "upper_mark_eV": -0.4}, "Ti 3d": {"electrons_per_atom": 2.6, "centre_eV": -2.55, "lower_mark_eV": -4.8, "upper_mark_eV": -0.3}, "Pd 4d": {"electrons_per_atom": 9.3, "centre_eV": -3.16, "lower_mark_eV": -4.8, "upper_mark_eV": -1.4}}, "states_at_the_fermi_level_per_eV_per_atom": 0.56, "mean_states_per_eV_per_atom_in_ranges_from_the_fermi_level": {"−1.5 to 0 eV": 0.73, "−0.3 to 0 eV": 0.59, "0 to 0.3 eV": 0.61, "0 to 1.5 eV": 0.72}, "shares_at_the_fermi_level_percent": {"Ti 3d": 38, "Pd 4d": 27, "Y 4d": 8, "the rest": 26}, "states_at_the_fermi_level_per_eV_per_atom_of_its_element": {"Y 4d": 0.51, "Ti 3d": 1.17, "Pd 4d": 0.21}}, "structure": {"cell": {"a": 14.25, "b": 3.982, "c": 6.529, "beta": 108.4}, "sites": [["Y", "2a", 0, 0, 0], ["Ti", "4i", 0.2794, 0, 0.3335], ["Pd", "4i", 0.1062, 0, 0.4675], ["Pd", "4i", 0.1833, 0, 0.9166], ["Pd", "4i", 0.3484, 0, 0.7847], ["Pd", "4i", 0.4554, 0, 0.2843]], "relaxed_in": "r²SCAN", "starting_structure": "a calculated one from the Alexandria database"}, "ground_state": {"method": "r²SCAN", "program": "our DFT code", "energy_above_hull_meV_per_atom": 76, "magnetic_order": "none"}, "notes_on_the_results": {"notes": ["Within 1.5 eV of the Fermi level the density of states, per eV and atom and averaged over about 0.1 eV, is highest (1.43) at the lower end of that range. Within 1.5 eV of the Fermi level it is lowest (0.44) at −0.50 eV."]}, "run_times": {"this_property": ["Our DFT code, r²SCAN single point with density of states (11 atoms, 486 k-points, 3,179-point k-mesh for the density of states): 3.0 min on 16 vCPUs (Intel Xeon)."]}}